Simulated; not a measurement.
{"formula": "Mn3Ta2O8", "space_group": "I4_1/a", "property": "electric field gradients and quadrupole couplings", "method": {"name": "r²SCAN+U (U = 1.7 eV on Mn)", "program": "dft", "known_error": "In our tests on 74 crystals, none a known magnet or with a U, 83 quadrupole couplings lay typically 10% from the measured ones, but small ones can be far off, and in four salts with nearly degenerate d orbitals Fe's Mössbauer splittings were mostly 1.6 to 3 times too large."}, "notes": ["The gradients are for atoms at rest. Vzz is the tensor's principal value of largest size. A coupling is the size of eQVzz/h, for the isotope's tabulated quadrupole moment Q (Stone, IAEA, INDC(NDS)-0833, 2021). A site's number counts its element's sites in the structure's order.", "Spin–orbit coupling is left out, which can move the gradients at and beside Ta. In our tests it moved some heavy elements' by next to nothing, and Bi's in Bi₂Se₃ by over half.", "The gradients are those of the magnetic state, whose order, uneven filling of the orbitals or slight distortion can give a site a gradient or an asymmetry that the structure's symmetry forbids. Where it makes a site's atoms differ, the largest is given. An NQR line leaves out the hyperfine field of that order, which would split it.", "The remaining notes are on the crystal's structure and ground state.", "A real form can lie above another if it is made at high pressure or temperature. DFT can also misrank two forms, as r²SCAN puts rutile above anatase, and hcp Co above bcc.", "In our tests on oxides of divalent Mn or Ni, the gap in r²SCAN with a U was mostly too narrow, by up to 1.8 eV.", "r²SCAN+U can choose the wrong magnetic order, or give one to a crystal that really has none."], "caution": "Some of these results are doubtful; see the notes after them.", "values": {"sites": {"Mn1": {"Vzz_1e21_V_per_m2": 3.21, "asymmetry": 0.0, "Vzz_axis": "along c", "isotope": "55Mn", "quadrupole_coupling_size_MHz": 25.6, "highest_NQR_line_MHz": 7.69}, "Mn2": {"Vzz_1e21_V_per_m2": -3.84, "asymmetry": 0.0, "Vzz_axis": "along c", "isotope": "55Mn", "quadrupole_coupling_size_MHz": 30.6, "highest_NQR_line_MHz": 9.18}, "Mn3": {"Vzz_1e21_V_per_m2": -8.61, "asymmetry": 0.42, "Vzz_axis": "towards a neighbouring O", "isotope": "55Mn", "quadrupole_coupling_size_MHz": 68.7, "highest_NQR_line_MHz": 19.9}, "Ta": {"Vzz_1e21_V_per_m2": 20.7, "asymmetry": 0.25, "isotope": "181Ta", "quadrupole_coupling_size_MHz": 1584, "highest_NQR_line_MHz": 337}, "O1": {"Vzz_1e21_V_per_m2": -1.96, "asymmetry": 0.83, "isotope": "17O", "quadrupole_coupling_size_MHz": 1.21, "highest_NQR_line_MHz": 0.33}, "O2": {"Vzz_1e21_V_per_m2": -0.57, "asymmetry": 0.89, "isotope": "17O", "quadrupole_coupling_size_MHz": 0.35, "highest_NQR_line_MHz": 0.094}, "O3": {"Vzz_1e21_V_per_m2": -1.75, "asymmetry": 0.34, "isotope": "17O", "quadrupole_coupling_size_MHz": 1.08, "highest_NQR_line_MHz": 0.318}, "O4": {"Vzz_1e21_V_per_m2": -1.93, "asymmetry": 0.11, "isotope": "17O", "quadrupole_coupling_size_MHz": 1.2, "highest_NQR_line_MHz": 0.358}}}, "structure": {"origin_choice": 2, "cell": {"a": 11.274, "c": 9.83}, "sites": [["Mn", "4a", 0, 0.25, 0.125], ["Mn", "4b", 0, 0.25, 0.625], ["Mn", "16f", 0.1156, 0.0443, 0.4065], ["Ta", "16f", 0.0762, 0.0549, 0.8705], ["O", "16f", 0.0374, 0.3968, 0.0194], ["O", "16f", 0.0504, 0.3785, 0.466], ["O", "16f", 0.062, 0.4472, 0.7534], ["O", "16f", 0.1777, 0.4609, 0.2454]], "relaxed_in": "r²SCAN+U (U = 1.7 eV on Mn)", "starting_structure": "a measured one from the Crystallography Open Database"}, "ground_state": {"method": "r²SCAN+U", "program": "dft", "energy_above_hull_meV_per_atom": 24, "magnetic_order": "antiferromagnetic"}, "notes_on_the_results": {"notes": ["By Löwdin's projections, Mn1's d orbitals hold 5.24 electrons, and dxy + dx²−y² − (dxz + dyz)/2 − dz² is +0.02, with z along the axis of Vzz; Mn2's d orbitals hold 5.21 electrons, and dxy + dx²−y² − (dxz + dyz)/2 − dz² is −0.02, with z along the axis of Vzz; Mn3's d orbitals hold 5.21 electrons, and dxy + dx²−y² − (dxz + dyz)/2 − dz² is −0.03, with z along the axis of Vzz. These counts move charge from anions to cations, so they compare only between sites with like neighbours, and to about 0.03 electron. A positive imbalance makes Vzz more positive, but uneven p orbitals, which aren't counted, often outweigh it.", "Where the asymmetry is near 1, Vzz's sign and axis say little.", "The remaining notes are on the crystal's structure and ground state.", "Another structure of this formula, one built by analogy with a form of Zn₂MnTa₂O₈, in space group C2/c, lies 19 meV per atom below the crystal."]}, "run_times": {"this_property": ["r²SCAN+U single point with electric field gradients (52 atoms, 4×4×4 k-mesh, spin-polarised): 68 s on 16 vCPUs (AMD EPYC).", "r²SCAN+U single point (52 atoms, 4×4×4 k-mesh, spin-polarised): 2.5 min on 16 vCPUs (AMD EPYC).", "Together these used 58 vCPU-minutes."]}}